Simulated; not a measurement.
{"material": "amorphous Al₀.₉La₀.₁O₁.₅ on InGaAs₂", "family": "amorphous insulators on silicon, germanium and other cubic channels", "design": {"channel": "InGaAs2", "host": "Al", "guest": "La", "share": 0.1, "nitrogen": 0}, "what": "one cell of amorphous Al₀.₉La₀.₁O₁.₅", "formula": "Al43La5O72", "method": "Quenched from the melt with the learned potential PET-MAD, which also gave the vibrations, and relaxed with its cell in r²SCAN (our DFT code). The gap with vibrations is from one snapshot, so its difference from the gap at rest is noisy. A gap is at Γ. It passes over one filled level for every 20 anions, and up to as many empty ones that are spread over fewer than ten atoms. Our DFT code is version 0.2.0, and VASP is version 6.6.1, in our patched build r10. PET-MAD gives forces in two ways, as the gradient of its energy and by a quicker direct prediction, which needn't agree with it. This cell was quenched with the gradient, and the glasses in the method's own check against measurements with the direct forces. The optical permittivity is from r²SCAN in VASP.", "check_against_measurements": {"summary": "This method failed its check, against internal photoemission from one group on 12 channels and photoemission from seven groups on silicon. Between channels, a change in the insulator's conduction edge over the channel's valence edge was 0.68 eV off (root mean square), where 0.5 was allowed and predicting no change gives 0.70. A change of insulator was 0.69 eV off for electrons, against 0.64, and 0.87 for holes, against 0.92. Without silica, both were about twice as far off as predicting no change. Against internal photoemission, the conduction edges of insulators other than silica lay 0.5 eV too low on silicon, on average, and 0.5 eV too high on germanium. Barriers for holes were 0.7 eV too high on average, and Al₂O₃'s and HfO₂'s on silicon 0.9 to 2.3 eV too high. Nine of the alloy channels weren't compared, SiGe among them. The channel's gap, which the barrier for electrons subtracts, is unchecked, as are the density, the permittivity and the bonds.", "properties": {}}, "caveats": ["By our own rule, a cell is partly crystallised if its cations' strongest Bragg peak is over half a perfect crystal's. Glassy ones have 0.15 to 0.4 of it, and some lie between.", "The hybrid's gaps of these glasses can miss those of real films by about 2 eV either way. Silica's is 9.9 eV against a measured 8.9 (Afanas'ev and Stesmans, 2000)."], "quench_ps": 13.8, "partly_crystallised": false, "density_g_cm3": 3.392, "optical_permittivity_zz": 2.858, "gap_ev": {"r2scan": 4.48, "hse06": 5.58, "dielectric_dependent_pbe0": 7.312, "dielectric_dependent_pbe0_with_vibrations": 7.212}, "cations": {"Al": {"anions_around": 4.372, "median_bond_angstrom": 1.798}, "La": {"anions_around": 7.2, "median_bond_angstrom": 2.495}}, "largest_force_left_ev_angstrom": 0.041, "structure_from_learned_potential": {"lattice_angstrom": [[11.387, 0.0, 0.0], [0.0, 11.387, 0.0], [0.0, 0.0, 11.387]], "sites_fractional": [["O", 0.6225, 0.6976, 0.1067], ["Al", 0.2022, 0.3725, 0.0231], ["Al", 0.092, 0.4684, 0.2441], ["Al", 0.9607, 0.7879, 0.634], ["Al", 0.8101, 0.2031, 0.6321], ["O", 0.4248, 0.9306, 0.312], ["O", 0.734, 0.5956, 0.3181], ["O", 0.7457, 0.0607, 0.6266], ["O", 0.0682, 0.1979, 0.5975], ["Al", 0.3064, 0.7172, 0.8208], ["O", 0.3671, 0.471, 0.6236], ["Al", 0.3478, 0.5439, 0.2494], ["O", 0.0947, 0.3237, 0.897], ["O", 0.6052, 0.1916, 0.1943], ["Al", 0.5905, 0.1831, 0.0353], ["Al", 0.3961, 0.3795, 0.4704], ["O", 0.8964, 0.7686, 0.2426], ["Al", 0.5595, 0.5909, 0.8573], ["O", 0.4431, 0.0618, 0.5232], ["Al", 0.2214, 0.9033, 0.6944], ["O", 0.6458, 0.0823, 0.3934], ["O", 0.5208, 0.3299, 0.0647], ["O", 0.3025, 0.457, 0.1216], ["O", 0.9117, 0.7422, 0.4946], ["O", 0.2383, 0.2303, 0.0725], ["O", 0.8366, 0.8465, 0.6918], ["Al", 0.1669, 0.6839, 0.396], ["O", 0.4974, 0.6491, 0.5857], ["Al", 0.2949, 0.427, 0.7576], ["O", 0.7073, 0.619, 0.8738], ["O", 0.2288, 0.2885, 0.7167], ["O", 0.5606, 0.7391, 0.3373], ["Al", 0.7704, 0.9656, 0.7506], ["O", 0.3874, 0.6923, 0.1976], ["O", 0.9662, 0.9925, 0.4224], ["O", 0.5941, 0.8722, 0.5839], ["O", 0.8466, 0.174, 0.2597], ["O", 0.4754, 0.1022, 0.9652], ["Al", 0.6055, 0.6224, 0.2408], ["Al", 0.2765, 0.2625, 0.32], ["O", 0.6705, 0.9176, 0.8578], ["O", 0.2725, 0.056, 0.6933], ["Al", 0.8302, 0.2169, 0.8875], ["Al", 0.6891, 0.3652, 0.5012], ["Al", 0.5357, 0.4982, 0.6224], ["La", 0.6187, 0.9395, 0.2235], ["Al", 0.2054, 0.0975, 0.147], ["Al", 0.7489, 0.6713, 0.0149], ["Al", 0.3431, 0.6216, 0.534], ["O", 0.2881, 0.2637, 0.4813], ["O", 0.3134, 0.7406, 0.4285], ["O", 0.8552, 0.3901, 0.9027], ["O", 0.8873, 0.9789, 0.0999], ["Al", 0.0619, 0.2947, 0.7303], ["O", 0.4699, 0.2024, 0.7428], ["O", 0.0376, 0.4402, 0.6846], ["Al", 0.4857, 0.8078, 0.6787], ["Al", 0.9278, 0.1185, 0.1419], ["O", 0.6976, 0.5082, 0.5774], ["O", 0.5347, 0.3696, 0.5326], ["O", 0.9089, 0.2378, 0.7473], ["O", 0.0908, 0.8809, 0.6137], ["Al", 0.4501, 0.7224, 0.0541], ["Al", 0.9731, 0.3608, 0.9935], ["O", 0.8392, 0.0553, 0.8629], ["Al", 0.2007, 0.8503, 0.9929], ["Al", 0.1098, 0.575, 0.6724], ["O", 0.3257, 0.7882, 0.6624], ["O", 0.6708, 0.2352, 0.9014], ["O", 0.2138, 0.039, 0.4739], ["O", 0.2953, 0.1171, 0.2758], ["La", 0.702, 0.7051, 0.4957], ["O", 0.3702, 0.522, 0.4097], ["Al", 0.9387, 0.829, 0.1043], ["O", 0.2331, 0.577, 0.7754], ["Al", 0.4251, 0.4411, 0.0285], ["Al", 0.4382, 0.068, 0.6728], ["O", 0.1917, 0.5825, 0.2807], ["La", 0.3014, 0.154, 0.8925], ["La", 0.9989, 0.2029, 0.3957], ["O", 0.9923, 0.6614, 0.7137], ["O", 0.473, 0.7076, 0.8034], ["Al", 0.8667, 0.6065, 0.2407], ["O", 0.2345, 0.9971, 0.0341], ["Al", 0.9106, 0.8482, 0.3789], ["Al", 0.2197, 0.1728, 0.5904], ["O", 0.5113, 0.501, 0.2188], ["Al", 0.5446, 0.3429, 0.2304], ["O", 0.8452, 0.5838, 0.0915], ["Al", 0.5899, 0.2919, 0.7783], ["O", 0.2001, 0.8474, 0.8341], ["O", 0.662, 0.3429, 0.3446], ["O", 0.0931, 0.8151, 0.3736], ["O", 0.3101, 0.7358, 0.9776], ["Al", 0.7068, 0.1973, 0.314], ["O", 0.8187, 0.2671, 0.4916], ["O", 0.754, 0.8879, 0.4012], ["Al", 0.5361, 0.9618, 0.923], ["O", 0.9119, 0.2191, 0.0255], ["O", 0.6677, 0.0366, 0.0475], ["O", 0.6992, 0.3017, 0.6718], ["O", 0.4154, 0.3225, 0.3163], ["Al", 0.3558, 0.0364, 0.3999], ["O", 0.1446, 0.3349, 0.3037], ["O", 0.1779, 0.6126, 0.5389], ["Al", 0.1012, 0.9362, 0.4667], ["O", 0.9649, 0.5137, 0.3074], ["O", 0.4779, 0.5759, 0.9844], ["Al", 0.4139, 0.78, 0.3232], ["O", 0.4956, 0.8693, 0.0389], ["O", 0.3273, 0.3888, 0.9094], ["O", 0.0784, 0.8053, 0.0636], ["Al", 0.6767, 0.9823, 0.5044], ["O", 0.4644, 0.9485, 0.7708], ["La", 0.8404, 0.5064, 0.7469], ["Al", 0.7816, 0.9588, 0.976], ["O", 0.5517, 0.4544, 0.7762], ["O", 0.0705, 0.4281, 0.0922], ["O", 0.8213, 0.8068, 0.0008], ["O", 0.0657, 0.1105, 0.2051]]}, "structure_after_r2scan": {"lattice_angstrom": [[11.735, -0.108, -0.05], [-0.108, 11.05, -0.198], [-0.05, -0.198, 11.357]], "sites_fractional": [["O", 0.6472, 0.7094, 0.1257], ["Al", 0.2008, 0.3756, 0.0185], ["Al", 0.096, 0.4713, 0.2452], ["Al", 0.9622, 0.7907, 0.6282], ["Al", 0.8094, 0.2029, 0.6319], ["O", 0.4299, 0.9349, 0.3067], ["O", 0.7407, 0.5968, 0.3226], ["O", 0.7485, 0.0557, 0.6235], ["O", 0.071, 0.192, 0.5943], ["Al", 0.3046, 0.7141, 0.8173], ["O", 0.3705, 0.4761, 0.6288], ["Al", 0.3514, 0.5427, 0.2552], ["O", 0.0918, 0.3318, 0.8929], ["O", 0.6154, 0.1957, 0.1908], ["Al", 0.5934, 0.1829, 0.0334], ["Al", 0.3991, 0.3805, 0.4744], ["O", 0.8991, 0.772, 0.2385], ["Al", 0.5559, 0.5938, 0.8688], ["O", 0.4412, 0.062, 0.5197], ["Al", 0.2229, 0.8973, 0.6858], ["O", 0.6469, 0.0863, 0.3903], ["O", 0.516, 0.326, 0.0655], ["O", 0.3061, 0.4547, 0.1245], ["O", 0.9129, 0.7467, 0.4866], ["O", 0.2302, 0.2294, 0.0658], ["O", 0.833, 0.8324, 0.6866], ["Al", 0.1773, 0.6887, 0.3986], ["O", 0.5031, 0.654, 0.59], ["Al", 0.2961, 0.4259, 0.7578], ["O", 0.7008, 0.6126, 0.8841], ["O", 0.2263, 0.2871, 0.7161], ["O", 0.5608, 0.7381, 0.3461], ["Al", 0.7633, 0.9554, 0.7436], ["O", 0.3866, 0.6943, 0.2019], ["O", 0.9686, 0.9973, 0.4192], ["O", 0.5944, 0.8769, 0.5871], ["O", 0.8473, 0.1834, 0.26], ["O", 0.4791, 0.0969, 0.9657], ["Al", 0.6136, 0.6238, 0.247], ["Al", 0.2757, 0.2648, 0.3213], ["O", 0.667, 0.9028, 0.8492], ["O", 0.2771, 0.052, 0.6892], ["Al", 0.8304, 0.2187, 0.8852], ["Al", 0.6838, 0.3639, 0.5112], ["Al", 0.5342, 0.5014, 0.6317], ["La", 0.6177, 0.9317, 0.2174], ["Al", 0.1952, 0.0987, 0.1445], ["Al", 0.7526, 0.6647, 0.0237], ["Al", 0.3449, 0.6292, 0.542], ["O", 0.2886, 0.2664, 0.4823], ["O", 0.3201, 0.7479, 0.434], ["O", 0.8612, 0.395, 0.8975], ["O", 0.8788, 0.9819, 0.0972], ["Al", 0.0602, 0.2932, 0.7289], ["O", 0.4717, 0.2021, 0.7464], ["O", 0.0317, 0.4373, 0.6749], ["Al", 0.4885, 0.8032, 0.6804], ["Al", 0.925, 0.126, 0.1405], ["O", 0.6951, 0.5124, 0.592], ["O", 0.5333, 0.3695, 0.5382], ["O", 0.9099, 0.2315, 0.7449], ["O", 0.0904, 0.885, 0.6107], ["Al", 0.4227, 0.7228, 0.0546], ["Al", 0.9753, 0.37, 0.9916], ["O", 0.8309, 0.0505, 0.8593], ["Al", 0.1892, 0.8458, 0.9849], ["Al", 0.1101, 0.572, 0.6665], ["O", 0.3277, 0.777, 0.66], ["O", 0.674, 0.2372, 0.904], ["O", 0.2167, 0.0389, 0.4718], ["O", 0.2863, 0.1144, 0.2721], ["La", 0.7057, 0.7069, 0.5026], ["O", 0.3727, 0.5243, 0.4144], ["Al", 0.9358, 0.8314, 0.0996], ["O", 0.2275, 0.5727, 0.7738], ["Al", 0.4236, 0.4382, 0.0317], ["Al", 0.4375, 0.0658, 0.6698], ["O", 0.1993, 0.5831, 0.2828], ["La", 0.3093, 0.1441, 0.8957], ["La", 0.9969, 0.2176, 0.3983], ["O", 0.0002, 0.6667, 0.7085], ["O", 0.466, 0.7034, 0.8082], ["Al", 0.8698, 0.6037, 0.2439], ["O", 0.2302, 0.9927, 0.0335], ["Al", 0.9016, 0.8551, 0.3764], ["Al", 0.2198, 0.1716, 0.5888], ["O", 0.5141, 0.503, 0.2247], ["Al", 0.5441, 0.3418, 0.2349], ["O", 0.8474, 0.5724, 0.0935], ["Al", 0.5917, 0.2922, 0.7823], ["O", 0.2043, 0.8462, 0.827], ["O", 0.6581, 0.348, 0.3528], ["O", 0.1035, 0.8156, 0.3693], ["O", 0.2936, 0.7275, 0.976], ["Al", 0.7112, 0.2035, 0.3151], ["O", 0.8151, 0.2712, 0.4941], ["O", 0.7523, 0.8895, 0.4003], ["Al", 0.5409, 0.9543, 0.9217], ["O", 0.9122, 0.2249, 0.0231], ["O", 0.6629, 0.0266, 0.039], ["O", 0.6971, 0.2971, 0.6743], ["O", 0.4162, 0.3181, 0.3175], ["Al", 0.3531, 0.0376, 0.3954], ["O", 0.1478, 0.3371, 0.3053], ["O", 0.1823, 0.6136, 0.5381], ["Al", 0.0996, 0.9405, 0.4625], ["O", 0.9697, 0.5121, 0.3064], ["O", 0.4776, 0.5802, 0.9967], ["Al", 0.4202, 0.7823, 0.3306], ["O", 0.4937, 0.8578, 0.0321], ["O", 0.3261, 0.3903, 0.91], ["O", 0.0668, 0.8041, 0.0487], ["Al", 0.671, 0.9856, 0.5004], ["O", 0.4641, 0.9461, 0.7692], ["La", 0.846, 0.5211, 0.7518], ["Al", 0.7786, 0.9514, 0.9701], ["O", 0.5466, 0.4532, 0.7834], ["O", 0.0765, 0.4347, 0.0918], ["O", 0.826, 0.7991, 0.9914], ["O", 0.0596, 0.1146, 0.2016]]}, "run_times": ["r²SCAN and HSE06 on the channel's crystal in our DFT code (8 atoms): 279 s on 16 vCPUs (AMD EPYC).", "melt and quench of the insulator on the channel with PET-MAD, 10 runs (265 atoms): 664 to 1,689 s each on 16 vCPUs (AMD EPYC, Intel Xeon).", "r²SCAN relaxation of the stack in our DFT code, 10 runs (265 atoms): 257 to 719 s each on 16 vCPUs (AMD EPYC, Intel Xeon).", "melt, quench and vibrations of the glass with PET-MAD, on its energy's gradient, 6 runs (120 atoms): 4,517 to 4,738 s each on 4 vCPUs (AMD EPYC).", "r²SCAN relaxation of the glass in our DFT code, 6 runs (120 atoms): 116 to 325 s each on 16 vCPUs (AMD EPYC, Intel Xeon).", "levels of the glass in our DFT code, once with HSE06 and twice with dielectric-dependent PBE0, 6 runs (120 atoms): 191 to 395 s each on 16 vCPUs (AMD EPYC, Intel Xeon)."]}